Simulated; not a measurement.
{"formula": "HfMoN", "space_group": "P4/nmm", "property": "electric field gradients and quadrupole couplings", "method": {"name": "r²SCAN", "program": "dft", "known_error": "In our tests on 74 crystals, 83 quadrupole couplings of various elements lay typically 10% from the measured ones, and within 25% four times in five, though small ones can be far off."}, "notes": ["The gradients are for atoms at rest. Vzz is the tensor's principal value of largest size. A coupling is the size of eQVzz/h, for the isotope's tabulated quadrupole moment Q (Stone, IAEA, INDC(NDS)-0833, 2021).", "Spin–orbit coupling is left out, which can move the gradients at and beside Hf. In our tests it moved some heavy elements' by next to nothing, and Bi's in Bi₂Se₃ by over half."], "caution": "Some of these results are doubtful; see the notes after them.", "values": {"sites": {"Hf": {"Vzz_1e21_V_per_m2": 0.36, "asymmetry": 0.0, "isotope": "177Hf", "quadrupole_coupling_size_MHz": 29.2, "highest_NQR_line_MHz": 6.26}, "Mo": {"Vzz_1e21_V_per_m2": 3.01, "asymmetry": 0.0, "isotope": "95Mo", "quadrupole_coupling_size_MHz": 1.6, "highest_NQR_line_MHz": 0.48}, "N": {"Vzz_1e21_V_per_m2": 1.42, "asymmetry": 0.0, "Vzz_axis": "along c (along its bonds to Hf and Mo)", "isotope": "14N", "quadrupole_coupling_size_MHz": 0.701, "highest_NQR_line_MHz": 0.526}}}, "structure": {"origin_choice": 2, "cell": {"a": 3.178, "c": 7.807}, "sites": [["Hf", "2c", 0.25, 0.25, 0.1583], ["Mo", "2c", 0.25, 0.25, 0.5854], ["N", "2c", 0.25, 0.25, 0.8701]], "relaxed_in": "r²SCAN", "starting_structure": "a calculated one from the Alexandria database"}, "ground_state": {"method": "r²SCAN", "program": "dft", "energy_above_hull_meV_per_atom": 35, "magnetic_order": "none"}, "notes_on_the_results": {"notes": ["By Löwdin's projections, N's p orbital along the axis of Vzz holds 1.38 electrons, and the two across it 1.44 each on average. These counts move charge from anions to cations, so they compare only between sites with like neighbours, and to about 0.03 electron. In our tests an imbalance of under 0.2 electron followed the gradient poorly.", "At Hf and Mo, a coarser mesh of k-points may change the gradient by up to a quarter, or by 0.04 × 10²¹ V/m² where it is small."]}, "run_times": {"this_property": ["r²SCAN single point with electric field gradients (6 atoms, 4,732 k-points): 7 s on 16 vCPUs (AMD EPYC).", "r²SCAN single point with electric field gradients (6 atoms, 2,312 k-points): 16 s on 4 vCPUs (AMD EPYC).", "r²SCAN single point (6 atoms, 1,152 k-points): 14 s on 4 vCPUs (AMD EPYC).", "Together these used 3.9 vCPU-minutes."]}}